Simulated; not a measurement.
{"material": "amorphous Zn₅₃Al₂₄In₂₃ oxide", "nominal_atomic_percent": {"Al": 10.74, "In": 10.29, "O": 55.26, "Zn": 23.71}, "how_its_cells_were_made": "The learned potential PET-MAD-S 1.6 cooled 6 melts of about 100 atoms (starting temperature 2800 to 3900 K) at 62 to 86 K/ps, with its pressure corrected to DFT's, to 45% of their starting temperature, and then to 300 K in a few ps. VASP, in r²SCAN+rVV10 without spin, then relaxed each glass's atoms and volume at 0 K. Springs kept the hot anions from pairing. So fast a quench leaves more disorder than a real glass has, and the composition may really crystallise or unmix.", "cell": "Number 5 of 6. One cell's values scatter about the glass's.", "atoms_in_the_cell": {"Al": 11, "In": 11, "O": 57, "Zn": 24}, "structure": {"method": "A learned potential's quench, last relaxed in r²SCAN+rVV10 by our DFT code.", "cubic_cell_side_angstrom": 10.803, "positions_angstrom": {"Al": [[0.35, 1.54, 10.54], [5.87, 0.7, 7.74], [5.76, 6.04, 7.31], [8.82, 3.89, 4.19], [1.74, 7.31, 4.95], [1.02, 4.51, 2.98], [10.03, 5.73, 8.87], [8.63, 0.85, 5.53], [6.62, 2.29, 10.33], [9.91, 8.25, 6.95], [2.12, 4.33, 5.4]], "In": [[8.07, 3.51, 7.0], [9.73, 9.43, 0.84], [0.69, 3.08, 7.88], [5.37, 3.44, 5.01], [6.52, 4.0, 2.19], [4.8, 7.37, 4.28], [4.43, 7.31, 9.78], [1.63, 4.67, 0.06], [9.4, 5.95, 1.42], [1.95, 7.6, 1.65], [7.88, 6.71, 4.68]], "O": [[4.62, 9.63, 3.92], [2.72, 10.38, 6.11], [7.79, 2.74, 0.85], [6.7, 7.82, 3.3], [5.07, 5.06, 3.52], [3.29, 7.52, 5.71], [6.53, 10.57, 1.72], [2.46, 4.0, 1.93], [2.34, 3.61, 9.16], [0.05, 3.21, 0.28], [9.34, 8.95, 2.81], [0.99, 9.12, 0.71], [1.75, 5.67, 4.23], [8.49, 7.61, 0.61], [0.61, 5.88, 1.78], [1.24, 4.82, 6.79], [4.74, 1.98, 3.35], [8.49, 9.72, 9.91], [1.86, 0.7, 3.2], [3.79, 10.51, 0.94], [10.31, 9.78, 7.69], [7.22, 3.1, 3.9], [10.12, 3.75, 2.94], [9.71, 4.16, 8.1], [10.21, 0.11, 5.09], [9.22, 2.53, 5.39], [3.91, 7.44, 2.4], [7.23, 3.42, 9.12], [6.27, 4.47, 6.67], [8.61, 8.38, 5.75], [10.21, 1.67, 9.06], [5.67, 9.78, 7.32], [1.34, 1.68, 6.6], [1.55, 8.49, 3.6], [3.08, 6.25, 0.26], [4.15, 1.06, 8.46], [9.0, 5.28, 10.3], [3.54, 3.52, 5.91], [3.33, 8.81, 8.89], [8.79, 5.08, 5.49], [7.37, 10.71, 4.73], [1.45, 3.21, 4.2], [7.85, 1.08, 7.16], [1.99, 1.05, 10.43], [6.01, 5.48, 0.79], [4.19, 6.05, 8.11], [10.26, 0.7, 1.02], [6.58, 6.69, 8.79], [5.08, 2.58, 0.33], [6.13, 7.12, 5.94], [6.56, 0.79, 9.46], [9.36, 7.16, 8.18], [5.7, 8.39, 0.2], [0.38, 7.86, 5.84], [0.86, 5.91, 9.37], [8.14, 5.38, 2.92], [5.37, 1.53, 6.17]], "Zn": [[1.86, 10.76, 1.41], [9.01, 0.18, 8.52], [7.58, 9.67, 3.1], [9.54, 2.36, 1.72], [8.03, 7.86, 9.46], [2.89, 2.37, 3.03], [6.71, 7.23, 1.45], [6.94, 9.14, 6.17], [4.83, 9.21, 1.93], [10.51, 9.17, 4.26], [4.06, 5.47, 1.85], [5.47, 0.45, 4.54], [6.67, 10.06, 10.63], [6.97, 5.18, 9.93], [3.59, 2.33, 9.84], [3.35, 1.56, 6.65], [3.79, 9.0, 7.02], [2.41, 5.52, 8.13], [3.33, 10.46, 9.76], [2.74, 10.05, 4.19], [9.15, 3.29, 9.92], [5.05, 1.07, 1.64], [0.94, 10.55, 6.81], [0.59, 1.56, 4.66]]}}, "density": {"method": "The volume that VASP's r²SCAN+rVV10 gave after the learned potential's quench.", "known_error": "It was 4% from the measured density (root mean square) in 45 oxide glasses and dense films.", "g_per_cm3": 5.32}, "thermal_conductivity": {"method": "Calculated by the harmonic theory of Allen and Feldman, in r²SCAN+rVV10 without spin, by our plane-wave PAW DFT code. That relaxed the cell's atoms again at its volume, to 0.003 eV/Å, and found its force constants by perturbation theory, at 500 eV and Γ. They were interpolated to 4×4×4 wavevectors, with the long-ranged forces of the Born charges. A mode's diffusivity sums its couplings to the others by the heat flux, and we gave that sum's delta function a Gaussian's standard deviation of 1.1 meV, which is four spacings of the lower half of the modes. The modes have Bose–Einstein statistics, and the structure is frozen at every temperature. Anharmonicity, the long free paths of sound waves, any electrons' heat and a film's interfaces are left out.", "known_error": "It usually reads low, and it failed its check on films. For about 55 bulk oxide glasses at room temperature, it gave a median 0.8 of the measured value, and 0.65 to 1.1 for eight in ten. About a quarter of those were measured as diffusivities, which we multiplied by our own heat capacities. For 19 oxide and nitride films the median was 0.8 too, but that range was 0.5 to 1.6, and it predicted the changes between one laboratory's films no better than assuming none. In–Zn and In–Ga–Zn oxides read 0.45 to 0.75, and no oxide of Hf or Zr could be checked. Other temperatures are nearly unchecked, and the cold values can be much lower still, as Si₃N₄'s was at 100 K.", "at_300_k_w_per_m_k": 0.727, "along_x_y_and_z_at_300_k_w_per_m_k": [0.74, 0.725, 0.716], "by_temperature_w_per_m_k": {"100 K": 0.406, "150 K": 0.535, "200 K": 0.623, "250 K": 0.685, "300 K": 0.727, "400 K": 0.779, "500 K": 0.807, "600 K": 0.824}}, "dielectric_response": {"method": "Perturbation theory in r²SCAN+rVV10 by our DFT code, on a shifted 2×2×2 mesh, with the ions' part from the harmonic modes at Γ. One soft mode can dominate that part in a cell.", "known_error": "These weren't themselves checked against measurements. In 356 oxide cells both constants were a median 2% above those of a method in VASP, whose static constant erred by about 25% against measured oxides. That one was 1.6 to 1.8 times too high for five of nine films with much La or Zr, and only 0.4 to 0.6 of the four highest measured constants, those of Nb₂O₅, SrTa₂O₆, LaLuO₃ and a bismuth borate.", "electronic_dielectric_constant": 3.83, "static_dielectric_constant": 12.3, "mean_born_charges_e": {"Al": 2.71, "In": 3.15, "O": -2.0, "Zn": 2.07}}, "run_times": ["r²SCAN+rVV10 relaxation, perturbation theory with a field and Allen–Feldman sums in our DFT code (103 atoms): 616 s on 16 vCPUs (AMD EPYC)."]}